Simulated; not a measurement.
{"material": "amorphous SiO₂/largely crystalline HfO₂ with an oxide layer of 75% Al and 25% Gd", "family": "dipole layers between amorphous silica and largely crystalline hafnia", "design": {"dopant": "Al", "codopant": "Gd", "share": 25}, "added_cations_1e14_per_cm2": {"Al": 5.44, "Gd": 1.81}, "method": "Learned potentials made this structure. NEP89 quenched the two films, and PET-MAD relaxed them, and then, with every mass set to 25 u, melted the middle of the stack at 5000 K, held it at 3200 K for 4.5 ps, cooled it to 1400 K in 9 ps and then to 100 K, and relaxed it. r²SCAN in VASP at 420 eV (PAW, Γ point, dipole correction) then relaxed it for up to 12 steps, towards 0.12 eV/Å. Atoms tagged 0 stayed where the potentials put them, and those tagged 2 moved as one body. A threshold shift is the vacuum step of a blank, which is the same stack with a layer of HfO₂, less this stack's. The learned potential is poor for open 4f shells, so it melted Y in place of Gd, and only the DFT relaxation tells the two apart. There Gd is trivalent, with its 4f electrons held in the core, so their levels are left out of the gap. Our DFT code has no PAW file of Eu, Gd or Yb with 4f in the core, so VASP calculated these cells. The undoped ones are our DFT code's.", "check_against_measurements": "This method missed its check: for six elements, differences between mean shifts were 0.32 V off, where 0.25 was allowed and predicting no change gives 0.44. That supports a large change's direction, and not its size. The other quantities are unchecked. Measured with Al alone, in other stacks: +40 mV for each 10¹⁴/cm² (Suarez-Segovia et al., IEEE Electron Device Letters), and +0.12 V for 0.56 nm of its oxide (Zheng et al., IEEE Transactions on Electron Devices, 2022). Measured with Gd alone, in other stacks: about −0.35 V from a cap of unknown dose, though +0.11 V without the gate's silicon overlayer (Caraveo-Frescas et al., Applied Physics Letters, 2012).", "limits": "There is no silicon channel, gate metal or fixed charge, and the layer was put at the interface by hand. The potentials have no explicit long-range electrostatics. PET-MAD's energies favour large dipoles more than r²SCAN's do, so it probably exaggerates differences between layers. The slab's free faces can set its gap. The melt's height is fixed by an assumed volume for each oxide, which the added thickness mostly repeats.", "note": "This is one small glass. Its step scatters from glass to glass by 0.6 to 1.2 V, depending on the layer, so only the mean of many is a prediction. A state's shares are of its weight inside VASP's PAW spheres, and another division would give other shares.", "zero_of_the_shifts": "The blank only adds HfO₂ to HfO₂, which should shift nothing, yet its vacuum step lies 0.26 ± 0.05 V from that of the stack with no layer, for an unknown cause. So the zero of these shifts is unsure by about that much, and those from the blank were mostly more negative than the measured ones. This layer's mean shift is negative from the blank and positive from the stack with no layer, so the calculation doesn't show which way it moves a threshold.", "threshold_shift_of_all_cells_V": {"mean": -0.094, "standard_error": 0.076, "cells": 127, "mean_from_the_stack_with_no_layer": 0.171}, "left_out_of_the_mean_because": "the gap was under 0.2 eV", "r2SCAN": {"vacuum_step_hafnia_less_silica_eV": -3.283, "slab_gap_eV": 0.039, "highest_filled_state_shares": {"O": 0.98, "Si": 0.01, "Hf": 0.01, "Al": 0.0, "Gd": 0.0}, "lowest_empty_state_shares": {"O": 0.16, "Si": 0.0, "Hf": 0.8, "Al": 0.01, "Gd": 0.03}, "threshold_shift_V": 1.992, "largest_force_left_eV_per_angstrom": 0.249, "dopants": {"Al": {"effective_coordination_number": 4.6, "oxygen_bond_angstrom": 1.824, "share_of_its_oxygens_on_Si": 0.23, "share_of_its_oxygens_on_Hf": 0.77}, "Gd": {"effective_coordination_number": 4.34, "oxygen_bond_angstrom": 2.223, "share_of_its_oxygens_on_Si": 0.6, "share_of_its_oxygens_on_Hf": 0.3}}, "Si_O_Si_bridges": 42, "oxygens_on_one_Si": 11, "O_O_bonds": 0}, "structure_from_the_learned_potentials": {"cell_angstrom": [10.5, 10.5, 29.0], "elements": "O Si O Si O O O Si Si Si Si O O O O O O O Si O O O O O O O O Si Si O O O Si Si Si Si O O O O O Si O Si Si O O Si O O O Si Si Si O O Si O O O O O O O O O O Si Si O O Si O O O Hf Hf O O O O Hf Hf O O Hf O O O Hf Hf O Hf O O O O O O Hf Hf Hf O Hf Hf O O O O O O O O O Hf Hf Hf O O O O Hf Hf O O O Hf O O Hf O Hf Hf O Hf O O O O Hf O O O O Al O O Al Al Al O O Al O O Gd O Al O O O O O Gd", "tags": "00011100100010000111001100100010110000110000111000011111110011111011111012211122112222122111112111222211121111111112222122222211112121212212222211111111111111111111", "positions_angstrom": [[5.39, 8.342, 6.043], [2.246, 3.444, 6.127], [2.34, 6.485, 8.111], [2.685, 9.418, 11.199], [8.951, 5.097, 10.872], [6.196, 9.226, 12.914], [1.194, 2.421, 5.409], [0.856, 8.887, 6.625], [7.551, 4.489, 10.245], [4.861, 2.137, 6.742], [2.404, 6.354, 6.482], [0.125, 1.775, 7.734], [10.18, 7.74, 12.456], [1.341, 10.381, 6.188], [5.27, 7.155, 8.359], [6.27, 3.005, 6.753], [5.158, 4.375, 8.602], [4.168, 2.408, 11.041], [2.855, 2.626, 15.255], [5.263, 6.744, 12.894], [3.773, 2.955, 5.834], [7.704, 4.504, 8.637], [9.809, 9.944, 13.702], [5.179, 4.033, 12.908], [3.962, 6.274, 6.113], [1.108, 8.76, 8.223], [2.438, 8.077, 10.32], [6.443, 4.4, 7.606], [5.823, 9.786, 6.657], [7.312, 9.922, 6.068], [9.453, 9.7, 10.856], [1.628, 7.661, 5.887], [6.075, 5.362, 12.587], [7.32, 1.557, 11.516], [0.986, 2.712, 8.714], [5.941, 8.342, 9.214], [6.418, 5.698, 6.614], [5.719, 9.681, 8.286], [4.737, 10.402, 14.787], [1.292, 9.882, 11.877], [4.353, 1.982, 8.293], [0.433, 1.247, 6.231], [5.031, 0.62, 6.183], [8.786, 10.09, 6.621], [10.281, 9.318, 12.231], [5.259, 8.25, 10.654], [3.618, 8.884, 12.458], [1.553, 7.498, 9.125], [9.752, 8.802, 6.358], [9.444, 0.815, 5.769], [1.853, 4.984, 5.792], [4.575, 2.559, 12.587], [0.045, 5.152, 10.37], [5.094, 8.239, 12.238], [3.518, 2.22, 13.771], [3.482, 0.037, 10.287], [6.03, 0.004, 13.897], [7.213, 3.002, 10.838], [0.121, 3.906, 9.362], [8.699, 10.322, 8.236], [7.543, 8.387, 9.533], [6.491, 5.446, 11.036], [7.4, 5.216, 13.59], [0.312, 6.586, 9.657], [1.948, 1.94, 9.756], [2.088, 3.343, 7.726], [0.793, 5.019, 11.772], [8.296, 9.826, 9.736], [3.551, 1.605, 9.723], [8.552, 1.412, 12.47], [7.22, 0.411, 10.393], [5.295, 6.881, 6.757], [0.663, 6.268, 14.8], [7.845, 0.648, 23.587], [7.517, 9.398, 21.773], [7.521, 7.787, 17.911], [10.354, 9.43, 15.997], [1.066, 7.678, 19.875], [10.286, 0.653, 23.536], [4.988, 9.404, 21.577], [1.722, 9.16, 15.091], [10.11, 2.828, 16.062], [1.154, 4.148, 22.062], [2.594, 4.147, 23.588], [5.035, 7.652, 23.535], [8.99, 5.898, 23.162], [0.86, 4.183, 19.966], [7.845, 4.148, 23.591], [2.267, 2.398, 21.774], [9.982, 2.423, 19.537], [4.56, 5.549, 16.562], [8.886, 0.679, 19.704], [7.256, 3.989, 18.229], [6.158, 0.592, 19.913], [2.595, 0.647, 23.588], [0.458, 5.457, 17.883], [0.99, 7.622, 16.84], [3.47, 6.978, 15.712], [7.517, 2.399, 21.775], [3.739, 5.897, 23.163], [3.74, 9.396, 23.162], [6.404, 4.149, 22.063], [6.092, 2.167, 17.887], [9.734, 5.822, 19.551], [7.449, 0.666, 18.217], [2.267, 9.398, 21.774], [5.969, 3.954, 19.734], [6.378, 7.892, 19.795], [9.913, 0.879, 15.679], [6.224, 9.591, 17.758], [9.049, 7.669, 16.254], [8.76, 4.025, 19.782], [8.87, 9.714, 17.673], [3.636, 8.367, 18.295], [4.807, 2.234, 19.447], [1.154, 0.648, 22.063], [8.991, 2.398, 23.164], [10.286, 4.153, 23.532], [10.24, 2.405, 21.578], [9.119, 7.796, 19.376], [7.845, 7.648, 23.588], [1.155, 7.648, 22.06], [8.99, 9.398, 23.163], [2.594, 7.646, 23.586], [10.239, 9.407, 21.576], [10.238, 5.907, 21.577], [5.029, 9.308, 19.432], [3.728, 0.422, 18.763], [7.326, 0.259, 14.769], [2.155, 7.134, 18.341], [2.267, 5.897, 21.774], [10.193, 9.576, 19.352], [6.404, 7.648, 22.062], [0.998, 0.832, 19.871], [6.404, 0.647, 22.062], [5.911, 6.842, 17.186], [7.517, 5.897, 21.776], [10.286, 7.653, 23.533], [2.779, 1.386, 16.376], [3.74, 2.397, 23.164], [4.989, 2.404, 21.58], [5.035, 4.152, 23.535], [5.036, 0.65, 23.534], [4.988, 5.907, 21.578], [8.813, 0.943, 14.136], [1.003, 10.104, 17.713], [1.29, 3.083, 15.083], [10.174, 6.258, 16.335], [7.687, 4.257, 15.06], [2.091, 1.186, 18.292], [6.464, 4.408, 16.318], [8.648, 2.448, 17.753], [1.892, 7.415, 15.176], [8.498, 2.714, 14.75], [5.903, 1.397, 12.688], [9.844, 5.825, 13.072], [0.766, 2.637, 17.863], [1.838, 4.085, 18.469], [9.257, 4.794, 15.793], [3.12, 5.371, 18.122], [8.158, 5.824, 18.202], [3.0, 2.797, 18.858], [3.693, 3.875, 15.84], [3.528, 9.816, 16.337]]}, "structure_after_r2SCAN": {"cell_angstrom": [10.5, 10.5, 29.0], "elements": "O Si O Si O O O Si Si Si Si O O O O O O O Si O O O O O O O O Si Si O O O Si Si Si Si O O O O O Si O Si Si O O Si O O O Si Si Si O O Si O O O O O O O O O O Si Si O O Si O O O Hf Hf O O O O Hf Hf O O Hf O O O Hf Hf O Hf O O O O O O Hf Hf Hf O Hf Hf O O O O O O O O O Hf Hf Hf O O O O Hf Hf O O O Hf O O Hf O Hf Hf O Hf O O O O Hf O O O O Al O O Al Al Al O O Al O O Gd O Al O O O O O Gd", "tags": "00011100100010000111001100100010110000110000111000011111110011111011111012211122112222122111112111222211121111111112222122222211112121212212222211111111111111111111", "positions_angstrom": [[5.39, 8.342, 6.043], [2.246, 3.444, 6.127], [2.34, 6.485, 8.111], [2.689, 9.528, 11.136], [8.896, 5.201, 10.81], [6.191, 9.445, 12.882], [1.194, 2.421, 5.409], [0.856, 8.887, 6.625], [7.443, 4.672, 10.178], [4.861, 2.137, 6.742], [2.404, 6.354, 6.482], [0.125, 1.775, 7.734], [10.311, 7.995, 12.41], [1.341, 10.381, 6.188], [5.27, 7.155, 8.359], [6.27, 3.005, 6.753], [5.158, 4.375, 8.602], [4.198, 2.532, 10.931], [2.942, 3.116, 14.96], [5.244, 6.957, 12.904], [3.773, 2.955, 5.834], [7.704, 4.504, 8.637], [9.81, 10.232, 13.545], [5.272, 4.266, 12.749], [3.962, 6.274, 6.113], [1.108, 8.76, 8.223], [2.394, 8.144, 10.337], [6.443, 4.4, 7.606], [5.823, 9.786, 6.657], [7.312, 9.922, 6.068], [9.424, 9.872, 10.804], [1.628, 7.661, 5.887], [6.084, 5.64, 12.43], [7.342, 1.771, 11.366], [0.986, 2.712, 8.714], [5.941, 8.342, 9.214], [6.418, 5.698, 6.614], [5.719, 9.681, 8.286], [4.869, 10.831, 14.676], [1.315, 10.119, 11.751], [4.353, 1.982, 8.293], [0.433, 1.247, 6.231], [5.031, 0.62, 6.183], [8.786, 10.09, 6.621], [10.327, 9.553, 12.104], [5.214, 8.384, 10.647], [3.572, 9.015, 12.466], [1.553, 7.498, 9.125], [9.752, 8.802, 6.358], [9.444, 0.815, 5.769], [1.853, 4.984, 5.792], [4.673, 2.8, 12.409], [-0.009, 5.169, 10.314], [5.079, 8.448, 12.223], [3.601, 2.526, 13.582], [3.546, 0.108, 10.273], [6.142, 0.308, 13.77], [7.061, 3.242, 10.857], [0.121, 3.906, 9.362], [8.699, 10.322, 8.236], [7.522, 8.453, 9.626], [6.457, 5.772, 10.882], [7.445, 5.568, 13.354], [0.296, 6.615, 9.645], [1.944, 1.948, 9.762], [2.088, 3.343, 7.726], [0.745, 5.042, 11.717], [8.243, 9.919, 9.716], [3.559, 1.667, 9.676], [8.65, 1.678, 12.226], [7.205, 0.582, 10.302], [5.295, 6.881, 6.757], [0.846, 6.582, 14.562], [8.008, 1.182, 23.114], [7.68, 9.932, 21.301], [7.662, 8.285, 17.483], [10.385, 9.845, 15.545], [1.211, 8.15, 19.415], [10.449, 1.187, 23.064], [5.152, 9.938, 21.105], [1.73, 9.6, 14.647], [10.243, 3.296, 15.693], [1.318, 4.682, 21.59], [2.757, 4.68, 23.116], [5.198, 8.186, 23.063], [9.154, 6.432, 22.69], [1.035, 4.709, 19.534], [8.008, 4.682, 23.118], [2.431, 2.932, 21.302], [10.14, 2.948, 19.097], [4.678, 6.069, 16.206], [9.072, 1.188, 19.228], [7.434, 4.508, 17.865], [6.347, 1.119, 19.472], [2.758, 1.181, 23.116], [0.629, 5.962, 17.472], [0.999, 8.188, 16.47], [3.455, 7.539, 15.568], [7.68, 2.933, 21.303], [3.903, 6.431, 22.691], [3.904, 9.93, 22.69], [6.568, 4.683, 21.591], [6.279, 2.675, 17.478], [9.908, 6.369, 19.117], [7.623, 1.166, 17.762], [2.43, 9.932, 21.302], [6.14, 4.468, 19.332], [6.526, 8.395, 19.384], [10.076, 1.359, 15.341], [6.425, 10.081, 17.379], [9.105, 8.092, 15.829], [8.948, 4.561, 19.364], [9.044, 10.194, 17.238], [3.739, 8.888, 17.997], [4.98, 2.733, 19.0], [1.317, 1.182, 21.59], [9.154, 2.932, 22.692], [10.449, 4.687, 23.06], [10.403, 2.939, 21.106], [9.27, 8.322, 18.93], [8.009, 8.182, 23.115], [1.318, 8.182, 21.588], [9.153, 9.932, 22.69], [2.758, 8.18, 23.114], [10.402, 9.941, 21.104], [10.402, 6.441, 21.105], [5.199, 9.829, 18.991], [3.903, 0.955, 18.415], [7.474, 0.6, 14.599], [2.288, 7.629, 17.854], [2.43, 6.43, 21.301], [10.378, 10.084, 18.877], [6.568, 8.182, 21.59], [1.161, 1.38, 19.449], [6.567, 1.181, 21.589], [6.034, 7.359, 16.783], [7.681, 6.431, 21.304], [10.449, 8.187, 23.061], [2.854, 1.909, 16.091], [3.903, 2.931, 22.692], [5.153, 2.938, 21.107], [5.198, 4.686, 23.063], [5.199, 1.183, 23.062], [5.152, 6.44, 21.106], [8.908, 1.359, 13.902], [1.204, 10.618, 17.338], [1.392, 3.576, 14.712], [10.269, 6.716, 15.99], [7.746, 4.631, 14.785], [2.256, 1.723, 17.916], [6.544, 4.895, 16.025], [8.815, 2.976, 17.365], [1.955, 7.871, 14.748], [8.568, 3.117, 14.451], [5.993, 1.622, 12.572], [9.868, 6.048, 12.949], [0.92, 3.176, 17.46], [2.013, 4.606, 18.05], [9.338, 5.226, 15.447], [3.292, 5.888, 17.77], [8.327, 6.339, 17.791], [3.17, 3.324, 18.457], [3.776, 4.391, 15.508], [3.421, 10.245, 16.016]]}, "run_times": ["melt and quench of 2 cells with the learned potential PET-MAD, 64 runs (164 atoms): 2,095 to 5,584 s each on 4 vCPUs (AMD EPYC, Intel Xeon).", "r²SCAN relaxation in VASP, 128 runs (164 atoms): 663 to 18,390 s each on 16 vCPUs (AMD EPYC, Intel Xeon).", "HSE06 single point in VASP, 4 runs (164 atoms): 1,049 to 1,639 s each on 16 vCPUs (AMD EPYC, Intel Xeon)."]}